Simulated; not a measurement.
{"formula": "Pt2MnGa", "space_group": "P4/mmm", "property": "optical response and colour of a metal", "method": {"name": "r²SCAN", "program": "dft", "known_error": "In our tests on 21 metals, its reflectance near 633 nm missed the measured one by 4 percentage points in the median, but by 19 to 28 in copper, TiN and AuAl₂, and in an earlier test by 38 in VN."}, "notes": ["The spectrum is that of independent particles, without local fields or spin–orbit coupling. The free electrons' damping isn't calculated, but taken as 0.1 eV. The transitions between bands are smeared by 0.1 eV, and their lifetimes, which would smooth peaks and dips, are left out.", "A reflectance is a flat surface's at normal incidence, and the colour is that of its mirror reflection in daylight. They and ε are means over polarisations. The film is free-standing and has that mean ε, and the sunlight is AM1.5G. The sphere is far smaller than the wavelength, and a value for a range is a mean over photon energy. The dip is the lowest clear local minimum from 390 to 750 nm, and its place is only rough.", "These are the figures of the magnetic order that is given, and can change much with that order. The plasma energy and colour can be far off if the moments are false.", "The lowest plasmon is taken as the first energy at which ε₁ rises through zero with an ε₂ under 2, or under 5 if that zero is sharp. The strongest peak of energy loss can lie far higher. Over 8 eV ε₁ often grazes zero, so the plasmon can be many eV wide, and another zero could have counted. Its energy hasn't been tested against measurement.", "The remaining notes are on the crystal's structure and ground state.", "r²SCAN can give a metal moments that are too large, or that the real one lacks, and can choose the wrong order."], "values": {"unscreened_plasma_energy_of_free_electrons_eV": 4.92, "least_unscreened_plasma_energy_over_polarisations_eV": 3.45, "polarisation_of_plasmon_and_onset": "along c", "lowest_plasmon_eV": 13.61, "interband_onset_eV": null, "reflectance_percent": {"450 nm": 47, "550 nm": 45, "633 nm": 50, "650 nm": 53}, "permittivity_at_633_nm": {"ε1": 2.3, "ε2": 16}, "dip_in_reflectance": {"wavelength_nm": 550, "reflectance_percent": 45}, "interband_ε2": {"0.5 eV": 40, "0.75 eV": 46, "1 eV": 37, "1.25 eV": 28, "1.5 eV": 18, "2 eV": 16, "3 eV": 16, "5 eV": 7.9}, "colour_CIELAB": {"L*": 74, "a*": 3, "b*": 0, "C*": 3}, "sunlight_absorbed_by_an_opaque_piece_percent": 42, "daylight_through_a_10_nm_film_percent": 28, "width_of_hyperbolic_range_eV": 0.0, "absorption_of_a_small_sphere_in_water_um2_per_um3": {"400 to 700 nm": 14, "700 to 1350 nm": 4.8}, "mean_interband_ε2_from_800_to_2500_nm": 34}, "structure": {"cell": {"a": 4.013, "c": 3.647}, "sites": [["Pt", "2e", 0, 0.5, 0.5], ["Mn", "1a", 0, 0, 0], ["Ga", "1c", 0.5, 0.5, 0]], "relaxed_in": "r²SCAN", "starting_structure": "a calculated one from the Open Quantum Materials Database"}, "ground_state": {"method": "r²SCAN", "program": "dft", "energy_above_hull_meV_per_atom": 21, "magnetic_order": "antiferromagnetic"}, "notes_on_the_results": {"notes": ["The free electrons' plasma energy is 4.92 eV (3.4 across c and 7.0 along c). The plasmon is given for light polarised along c, where the crystal conducts best. That polarisation's ε₁ first rises through zero at 2.09 eV, but with an ε₂ of 7.9 that is too damped to count as a plasmon. The lowest zero that is sharp, or has little loss, is the plasmon at 13.61 eV.", "Up to 8 eV, the mean ε₂ of the transitions between bands has a local peak of 48 at 0.7 eV. For light polarised along c, the ε₂ of the transitions between bands is already over 1 at 0.3 eV, the lowest energy that is looked at, so no onset is given. A clear window, in which it stays under 1 just above the plasmon, is looked for only where the plasmon lies under 5 eV.", "At 633 nm, by axis, ε is 5.4 + 20i across c and −3.8 + 7.5i along c.", "Between 0.5 and 5 eV, a small sphere of it in water absorbs with its most prominent peak at 1.98 eV, where its cross-section for each volume is 15 μm² per μm³ and ε is −3.2 + 7.6i for the polarisation that absorbs most. By 5 eV that cross-section has risen further, to 64. The sphere's plasmon needs ε₁ near −3.5 and a small ε₂.", "From 0.47 eV to 1.22 eV, ε₁ is negative for one polarisation and positive for another, and that is the widest of several such stretches. But to count as hyperbolic it has to be larger in size than ε₂ in both, and no such range is 0.05 eV wide. Within that stretch it comes nearest at 0.88 eV, where ε is 5.9 + 41i across c and −50 + 47i along c."]}, "run_times": {"this_property": ["r²SCAN single point with independent-particle optics (8 atoms, 720 k-points, 360-point k-mesh for the optics, 134 bands, k·p interpolation between the k-points, spin-polarised): 2.2 min on 4 vCPUs (Intel Xeon)."]}}